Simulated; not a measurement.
{"defect": "a vacancy of O", "place": "0.5 Å into the amorphous SiO₂ from interface 2, relaxed Si₀.₂₅Ge₀.₇₅(001) under SiO₂", "stack": "SiO₂ on relaxed Si₀.₂₅Ge₀.₇₅(001)", "series": ["the O vacancy in a stack of SiO₂ on relaxed Si₀.₂₅Ge₀.₇₅(001), by its depth at interface 2, relaxed Si₀.₂₅Ge₀.₇₅(001) under SiO₂"], "model": "The clean cell has 212 atoms and is 11.2 × 11.2 Å in the plane. It repeats 18 Å of Si₀.₂₅Ge₀.₇₅ and 12 Å of amorphous SiO₂, with no vacuum. In the plane the Si₀.₂₅Ge₀.₇₅ has r²SCAN's lattice constant (a = 5.611 Å). The alloy is ordered, but its atoms that bond to the film's anions are all Si, and those that bear H are Ge. Its band edges are those of a 16-atom cell of another order, which in r²SCAN lay within 0.06 eV (about 10% of the gap) of the mean of six random 64-atom ones. The film is one small, fully bonded network of about 2.2 g/cm³, which stands in for the glass. The channel's atoms with one, two and three bonds to O number 5, 2 and 1 at interface 1, and 4, 3 and 2 at interface 2. The cell has the bonds of a model of SiO₂ on relaxed Si₀.₅Ge₀.₅(001). That is one of 48 networks that were annealed by switching bonds under a model of springs, with four H atoms on chosen sorts of site. The learned potential PET-MAD relaxed the lowest, and r²SCAN chose among eight for a low energy, a clean gap, a small field in the channel and a usual density. The cell was aged until 47 anneals and pushes with PET-MAD proposed nothing that r²SCAN put 0.01 eV lower. r²SCAN then relaxed its atoms and its period. A real interface has many local structures, and this is only one. The alloy's order has two planes of pure Ge and two of half Ge in turn, which a trend with depth will follow.", "method": "Plane-wave PAW DFT in our DFT code, with waves that fade out about a cutoff of 510 eV and end at 561, the one k-point (¼, ¼, ¼) and 0.01 eV of Gaussian smearing. The meta-GGA r²SCAN and the screened hybrid HSE06 each relaxed all the atoms, at a fixed lattice. The learned potential PET-MAD, which knows no charge, relaxed 48 starts near this site and proposed 13 forms. Rough neutral single points, and then the relaxed states' orbitals, suggested which charges could be stable with the Fermi level between about -1.6 and 2.5 eV on HSE06's scale below. No charge past ±4 was tried, nor past ±2 in a cell that differs from the clean one only by an O atom or an added H. r²SCAN relaxed the likeliest forms, and some that were built by rule, with the charge +2, +1, 0, −1 or −2. In each charge that it held, it also relaxed any new form among the lowest two that another learned potential found from those forms and 32 or more distortions. That search had two rounds, whose starts and forms are counted together, repeats included. The second had more and other distortions, and handed up to twice as many forms to r²SCAN. HSE06 relaxed the lowest of them and further starts, with the charge 0, −1 or −2. Each charge's lowest state was then solved again, in every functional, with a free spin and a search for lower electronic states. A charge counts only if it stays at the defect. Its periodic images are removed by this study's own solution of Komsa and Pasquarello's model, with a Gaussian charge and a fitted dipole between layers of calculated permittivity, lined up at the far atoms. As a check, HSE06 relaxed each state again in a cell of twice the area, without that search. A layer's band edges are calculated apart, in the same functional on a k-mesh, and lined up by the potential at its inner atoms. They are the bulk material's, and lack a thin layer's confinement, though a monolayer's are those of the lone sheet. A crystal's have r²SCAN's shift from spin–orbit coupling, which nothing else has, and a glass's lie in the tails of its bands. No energy has vibrations or temperature.", "known_errors": "Against 10 measured levels of dangling bonds at Si and SiC under SiO₂, HSE06 was 0.58 eV off on average (28% of the gap). That failed our check, as it did no better between like cases than predicting no change. On Si its +1/0 levels were on average 0.31 eV too low (28%), and its 0/−1 levels 0.13 eV too high (12%). On SiC those of a C adatom over a second-layer C, which may not be the measured centre, were 2.01 eV too high (62%). Against 46 measured levels of main-group defects in bulk crystals, placed in the middle of such stacks' channels, HSE06 gave a value for 43, and was 0.13 eV off on average (7% of the gap). That missed our marks, but beat predicting no change between like cases. Against 24 measured levels of transition metals placed likewise, HSE06 was 0.18 eV off on average (13% of the gap). That passed our check. Against 9 measured levels in insulators, which are less surely assigned, HSE06 gave a value for 7, and was 0.54 eV off on average (8% of the insulator's calculated gap), mostly too low. That missed our marks, but beat predicting no change between like cases. Against 36 measured valence offsets at insulators, HSE06 was 0.73 eV off on average (36% of their size), mostly too low. That missed our marks, but beat predicting no change between like cases. HSE06's isotropic hyperfine couplings were a median of 22% from 9 measured ones. That missed our marks, but beat predicting no change between like cases. This stack's HSE06 barrier for electrons from Si₀.₂₅Ge₀.₇₅ into amorphous SiO₂, as a mean over its interfaces, is 0.81 eV (26%) under one laboratory's measurement. A 4×4 k-mesh moved r²SCAN's formation energies of seven defects by up to 0.03 eV (about 1%) in a stack on Si that is 12 Å wide, and a Si vacancy's by 0.18 eV (about 5%) in one of 11 Å. The search for forms had one round unless the method says two, and it can miss a lower one, above all in a glass. After one round, a harder search put some charge over 0.1 eV lower in r²SCAN in 18 of 70 random defects, by 0.55 eV on average (19% of those formation energies) and up to 1.3. After two, a third round did so in 8 of 50 others, by 0.47 eV on average (23% of those formation energies) and up to 1.0. A state with fewer than two unpaired electrons had our DFT code's light search for lower electronic states, and its standard one lowered none of 180 such states. In 139 defects, VASP's r²SCAN levels on the same structures differed by 0.02 eV on average (0.8% of the first layer's HSE06 gap).", "notes": ["None of the other charges that were tried gave HSE06 a deep level in that range. This cell can't show a shallow level.", "The defect may have further levels in its own layer's wider gap, since a charge whose orbital lies in the bands of Si₀.₂₅Ge₀.₇₅ can't be kept on it here."], "conventions": "Edges, levels and orbitals count from each functional's own valence edge of Si₀.₂₅Ge₀.₇₅, where that layer comes nearest to the defect. A formation energy has the Fermi level there, and exchanges atoms with O₂ molecules. Atoms keep their numbers in the clean stack. The near atoms' places count from the defect's centre, with z across the layers. Each is at its periodic image nearest that, so a bond may cross the cell's edge. An IAO charge is an atom's charge in our DFT code's intrinsic atomic orbitals.", "the_site_in_the_clean_stack_in_HSE06": {"atoms": [{"atom": "O208", "bonds_angstrom": ["Si 1.607", "Si 1.631"], "bond_angles_degrees": [137.8], "iao_charge": -0.91}], "distances_between_its_neighbours_angstrom": [3.02]}, "band_edges_eV": {"HSE06": {"Si₀.₂₅Ge₀.₇₅": {"valence": 0.0, "conduction": 0.83}, "amorphous SiO₂": {"valence": -4.38, "conduction": 3.09}}, "HISS": {"Si₀.₂₅Ge₀.₇₅": {"valence": 0.0, "conduction": 1.11}, "amorphous SiO₂": {"valence": -4.93, "conduction": 3.62}}, "TASK": {"Si₀.₂₅Ge₀.₇₅": {"valence": 0.0, "conduction": 0.82}, "amorphous SiO₂": {"valence": -4.14, "conduction": 4.36}}, "r²SCAN": {"Si₀.₂₅Ge₀.₇₅": {"valence": 0.0, "conduction": 0.48}, "amorphous SiO₂": {"valence": -3.74, "conduction": 2.62}}, "G₀W₀ from HSE06, in the bulk crystal, on HSE06's scale, with no like correction to the defect's levels": {"known_error": "G₀W₀'s edges aren't shown to be better than the hybrids'. It has no vertex terms or vibrations, its gap of Si is 1.41 eV, or 26% over the 1.12 measured at room temperature, and a start from r²SCAN made seven crystals' gaps 6 to 15% narrower.", "Si₀.₂₅Ge₀.₇₅": {"valence": -0.53, "conduction": 0.48}}}, "lowest held charges as the Fermi level rises through the gap of Si₀.₂₅Ge₀.₇₅": {"HSE06": ["0"], "HISS": ["0"], "TASK": ["0"], "r²SCAN": ["0"]}, "charge_states": [{"charge": "0", "formation_energy_eV": {"HSE06": 4.91, "HISS": 5.35, "r²SCAN": 5.06}, "in_HSE06": {"net_spin_moment_mu_B": 0, "atoms": [{"atom": "Si121", "bonds_angstrom": {"O145": 1.616, "O164": 1.625, "O175": 1.642, "Si1": 2.408}, "bond_angles_degrees": [99.8, 102.2, 104.5, 106.9, 114.8, 129.2], "iao_charge": 1.45, "iao_charge_in_the_clean_stack": 1.84}, {"atom": "Si1", "bonds_angstrom": {"O144": 1.653, "Ge9": 2.358, "Si10": 2.376, "Si121": 2.408}, "bond_angles_degrees": [95.7, 103.0, 105.2, 108.2, 118.1, 122.8], "iao_charge": 0.49, "iao_charge_in_the_clean_stack": 1.06}], "distances_across_the_defect_angstrom": {"Si121–Si1": 2.41}, "new_bonds_angstrom": {"Si1–Si121": 2.41}, "largest_move_of_a_host_atom_angstrom": {"within 5 Å": 0.36, "beyond": 0.24}, "included_correction_for_periodic_images_eV": 0.0, "near_atoms_angstrom": {"Si121": [-0.38, -0.06, -1.29], "Si1": [-0.53, -0.7, 1.03], "O164": [0.71, 0.89, -2.02], "O145": [-0.17, -1.52, -1.96], "O175": [-1.79, 0.67, -1.67], "O144": [-1.62, -1.92, 0.8], "Si10": [1.24, -1.77, 2.19], "Ge9": [-1.59, 0.79, 2.52], "O110": [2.12, -2.32, 0.89], "O168": [2.96, 2.12, -0.27], "Si131": [-2.05, 2.15, -2.33], "O211": [-0.98, 3.22, -1.73], "Si137": [1.61, 0.98, -3.36], "Si122": [-0.12, -3.06, -2.39], "O163": [-2.14, 3.31, 0.6], "Si6": [-3.07, 2.26, 1.42], "O200": [-0.94, -3.91, -1.29]}}, "change of HSE06's formation energy in a cell of twice the area, eV": 0.02, "higher_forms_without_the_electronic_search": {"r²SCAN": [{"eV_higher": 3.53, "net_spin_moment_mu_B": 0}]}}], "to_add_to_HSE06's_formation_energies_eV": {"with O from amorphous SiO₂ that is in equilibrium with the element Si": -4.29}, "HSE06's levels beyond that range, without the electronic search, eV": {"0/−1": 3.73, "0/−2": 2.7}, "charges_tried_and_not_held": {"r²SCAN": {"+2": "a hole lay in the stack's own filled states, wholly or in part", "+1": "a hole lay in the stack's own filled states, wholly or in part"}}, "agreement_of_the_functionals": {"formation_energies_of_one_sign": "1 of 1"}, "run_times": ["r²SCAN relaxation in our DFT code (212 atoms): 55 s on 16 vCPUs (AMD EPYC).", "search of the defect's forms with the learned potential PET-MAD, 2 runs (211 atoms): 196 to 217 s each on 16 vCPUs (Intel Xeon).", "r²SCAN single point with a search for lower states in our DFT code (212 atoms): 140 s on 16 vCPUs (AMD EPYC).", "r²SCAN rough single points on the proposed forms in our DFT code, 3 runs (211 atoms): 82 to 266 s each on 16 vCPUs (Intel Xeon, Intel Xeon 6975P-C).", "r²SCAN relaxation in our DFT code, 13 runs (211 atoms): 11 to 29 s each on one H100.", "relaxations with a learned potential, and not DFT, 6 runs (211 atoms): 7 to 14 s each on one shared H100.", "r²SCAN single point with a search for lower states in our DFT code, 3 runs (211 atoms): 14 to 28 s each on one H100.", "HSE06 relaxation in our DFT code (212 atoms): 328 s on 16 vCPUs (AMD EPYC).", "HSE06 single point with a search for lower states in our DFT code (212 atoms): 38 s on one H200.", "HSE06 relaxation in our DFT code, 4 runs (211 to 423 atoms): 15 to 37 s each on one H100.", "HSE06 single point with a search for lower states in our DFT code (211 atoms): 41 s on one H100.", "HISS single point with a search for lower states in our DFT code, 2 runs (211 to 212 atoms): 64 to 75 s each on one H100.", "TASK single point with a search for lower states in our DFT code (211 atoms): 13 s on one H100.", "TASK single point with a search for lower states in our DFT code (212 atoms): 139 s on 16 vCPUs (AMD EPYC).", "HSE06 relaxation in our DFT code (424 atoms): 44 s on one H200."]}